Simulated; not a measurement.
{"step": "RuCl2(CO)3* → RuCl(CO)3* + Cl*", "covered_by": "CH3CH(CH2)CH3*, 2 in the cell, or 1.9 a nm²", "abbreviations": {"CH3CH(CH2)CH3": "isobutyl, C4H9"}, "face": "RuAl(100)", "about": "Part of a network of reactions for the thermal atomic layer deposition of RuAl on itself. The slab was cut from the crystal at rev-vdW-DF2's lattice (a = 2.993 Å), and is 8.8 Å thick, with its lowest 57% of atoms held and Al outermost. In rev-vdW-DF2 it had the lowest surface energy of 8 endings of 5 low-index faces that aren't polar, each in its smallest cell, at chemical potentials midway between those of the film's equilibria with its two neighbouring solids. In rev-vdW-DF2's tests of this slab with Cl, CO and an adatom, a finer k-mesh than the energies' moved an energy of adsorption by up to 0.02 eV (0.9%), a wider cell (where the site was the same) by 0.02 eV (0.9%), and more held layers by 0.02 eV (1.2%), where the percentages are of those energies' mean size.", "method": "Plane-wave PAW DFT in our DFT code. rev-vdW-DF2 made the structures and vibrations, from starts that learned potentials proposed, and r²SCAN+rVV10, optB88-vdW and RPBE are single points on those structures. optB88-vdW is close kin to rev-vdW-DF2, so their agreement shows little. RPBE has no dispersion, so it binds large fragments too weakly, to the slab and to each other. A star marks what is adsorbed. Energies are electronic, with no zero-point energy unless they say so. PET-MAD ran with D3 dispersion. The slab is Al48Ru36, with its lowest 48 atoms held, in a cell of 1.07 nm² by 27.5 Å, with a dipole correction. Its k-mesh is 2×2 shifted for structures and 3×3 for energies, which are extrapolated from a Gaussian smearing of 0.2 eV. Each energy had a search for lower electronic states. rev-vdW-DF2's also tested for a magnet, and the other methods have spin only where it found one. In a bond or a structure the slab's atoms are marked (s) and the layer's (l), and z is from the slab's highest atom under the layer alone. Atoms count as bonded within 1.22 times the sum of their covalent radii plus 0.1 Å, and hollows of different stacking aren't told apart. Wavenumbers are with the slab held still, so by the reduced mass the stretch of a bond to one of its atoms is too low, by up to about half where that atom is much the lighter. The layer is held still too, so the stretch of a heavy atom's bond to one of its light atoms can be several times too low. The layer's copies are spectators, and whatever the equation names is added to them. Every structure has that same count, which stay whole on the slab but are arranged anew, and its energy is taken against the layer alone, as its own search arranged it, which needn't be the lowest way. What is added can squeeze the spectators into the rest of a small cell, which can cost more than on a wide face at this coverage. Only a metal atom that is added, bare or in a complex, may bond to spectators, and not if one of its ligands is their like. Any other bond to one counts as another species, and so as another step. Whether such a layer would form, or last at a process's temperature, isn't tested here. Each reactant and product is at its lowest found, in a cell of its own with the whole layer. But RuCl2(CO)3* was sought by landing the free molecule, so a lower form may lie behind a barrier. A path may pass through such a form, and the values still count from the given one.", "the_layer_alone_in_rev-vdW-DF2": {"copies_by_their_bonds": {"C to 1 Al": 2}}, "search": "The learned potential PET-MAD began 18 scans and 40 guesses with the bonds half made, tried tops in 64 further arrangements of the spectators, and refined the lowest. DFT tried 4 of its lowest paths, and a lower one may exist. Moves between sites, of the spectators too, are taken to be faster than the step.", "known_errors": ["Against 15 barriers of small molecules on Ru, Rh, Ir and NiAl, derived from measurements (three are those of functionals that match molecular beams, one of them RPBE), the mean absolute error was 0.41 eV (46% of the mean size) in rev-vdW-DF2, 0.50 (55%) in r²SCAN+rVV10, 0.35 (39%) in optB88-vdW and 0.16 (18%) in RPBE. On average rev-vdW-DF2 put the 7 from the gas 0.56 eV (77%) too low, the 5 splittings on the surface 0.29 eV (31%) too low and the 3 recombinations 0.28 eV (22%) too high. In rev-vdW-DF2, 29 differences between them of over 0.2 eV (0.87 on average) were 58% off, and 86% had the right sign. So rev-vdW-DF2 missed our pass mark (0.2 eV and 25%, with differences under 50% off and 85% right in sign). RPBE met it. Trends between faces are barely tested. No measured case had a halogen, a precursor or a large ligand, or was on Mo or a silicide.", "In all 26 whole reactions that were checked against tabulated enthalpies (of metal halides, carbonyls and RuO₄), all four methods put the way from the gaseous precursor to the film too far uphill, by a mean 1.6 to 1.9 eV a molecule (47% to 57% of the mean size). Their spread doesn't show this error, and how it's shared among the steps is unknown.", "That check is of clean faces. Among spectators only two values were checked, water's binding among O on Ru and CO's barrier to burning among O on Rh (with 0.44 of a layer, against the measured 0.5), and the mean absolute error was 0.18 eV (20% of the mean size) in rev-vdW-DF2, 0.33 (37%) in r²SCAN+rVV10, 0.18 (21%) in optB88-vdW and 0.27 (30%) in RPBE. These are too few for a pass.", "A lower arrangement may exist. A fragment that is no step's reactant has seldom had such a start.", "Of 161 random states and tops on covered faces, a search twice as long from another seed found one lower by over 0.1 eV for 29 (18%), by 1.12 eV at most, and only a higher one for 25. It found one for 1 of the 2 that had none.", "In 14 random cases with no spin in the narrower cells, VASP's r²SCAN+rVV10 gave the saddles' heights over their two ends within 0.008 eV of this program's on average (1.0% of their mean size), and 0.04 eV at worst."], "outcome": "In DFT a rough band between a minimum of the reactants and one of the products showed no saddle above both, so the top is the highest minimum on it.", "top_above_the_reactants_eV": {"covered": {"rev-vdW-DF2": 0.01, "r²SCAN+rVV10": 0.14, "optB88-vdW": -0.02, "RPBE": 0.25, "range": "0.27 eV, 257% of their mean size (0.16 eV without RPBE)"}}, "top_above_the_free_molecule_eV": {"covered": {"rev-vdW-DF2": -4.38, "r²SCAN+rVV10": -4.41, "optB88-vdW": -4.67, "RPBE": -2.49, "range": "2.18 eV, 55% of their mean size (0.29 eV without RPBE)", "signs": "agree"}}, "entrance": "PET-MAD pressed the molecule through the layer onto the slab and lifted it off in several ways, and DFT relaxed only the highest point of the lowest one or two, with the height of its centre held and springs that keep its bonds from stretching far, which can raise it. A point whose layer then moved by over 0.8 Å is passed over, so the easiest way in may be lower. It lay 5.9 Å from the slab, and at -0.46 eV against the free molecule in rev-vdW-DF2. So no clear barrier over the gas was seen, but the potential may hide one further in. The layer moved by up to 0.5 Å in that relaxation, so a point further in may lie higher.", "rates": {"about": "By transition-state theory, at kT/h over the highest in free energy of the top and the two sides, with no tunnelling, diffusion or count of equivalent paths. Where two fragments meet, a constant is per site, and is to be multiplied by both coverages. The adsorbate's atoms vibrate harmonically on a rigid slab, with imaginary modes and those under 50 cm⁻¹ raised to that, which understates the entropy of what is loosely bound. They leave out the layer's own vibrations and the entropy of its arrangements. The products apart have no energy here, so no rise to them is counted.", "°C": [200, 300, 400], "forward": {"rev-vdW-DF2_zero_point_change_to_the_top_eV": -0.03, "rev-vdW-DF2_prefactor_over_the_top_at_300_°C_per_s": "1.5e+13", "log10_rate_constant_per_s": {"rev-vdW-DF2": [13.0, 13.1, 13.1], "r²SCAN+rVV10": [11.9, 12.2, 12.4], "optB88-vdW": [13.0, 13.1, 13.1], "RPBE": [10.7, 11.2, 11.6], "range": [2.3, 1.9, 1.5], "range_without_RPBE": [1.1, 0.9, 0.7]}}, "from_the_gas": {"about": "Of an ideal gas that is trapped at every collision, and then either leaves or takes this step, on 15 sites a nm². It assumes a free way to where the path begins, which may be a ready hole in the layer, so the real chance may be orders of magnitude lower.", "collisions_per_site_and_s_at_10_Pa": [5000.0, 4600.0, 4200.0], "log10_chance_per_collision_if_the_way_in_is_free": {"rev-vdW-DF2": [0.0, 0.0, 0.0], "r²SCAN+rVV10": [0.0, 0.0, 0.0], "optB88-vdW": [0.0, 0.0, 0.0], "RPBE": [0.0, 0.0, 0.0], "range": [0.0, 0.0, 0.0], "range_without_RPBE": [0.0, 0.0, 0.0]}}}, "in_rev-vdW-DF2": {"apart": {"RuCl2(CO)3*": "Ru to 1 Al; O to 1 Al; Cl to 1 Al (×2)"}, "along_the_path": {"before": {"eV_against_the_top_on_the_structures_mesh": 0.0, "parting_Ru1–Cl8_Å": 2.97, "bonded": "Ru to 2 Al; C to 1 Al; O to 1 Al; Cl to 1 Al (×2)"}, "top": {"eV_against_the_top_on_the_structures_mesh": 0.0, "parting_Ru1–Cl8_Å": 2.97, "bonded": "Ru to 2 Al; C to 1 Al; O to 1 Al; Cl to 1 Al (×2)"}, "after": {"eV_against_the_top_on_the_structures_mesh": -0.06, "parting_Ru1–Cl8_Å": 4.12, "bonded": "Ru to 2 Al; C to 1 Al; O to 1 Al; Cl to 2 Al; Cl to 1 Al"}}, "at_the_top": {"bonds_to_the_slab_Å": {"Ru1–Al(s)": [2.76, 2.93], "C2–Al(s)": [2.11], "O3–Al(s)": [1.95], "Cl8–Al(s)": [2.23], "Cl9–Al(s)": [2.25]}, "own_bonds_Å": {"Ru1–C2": 1.88, "C2–O3": 1.27, "Ru1–C4": 1.83, "C4–O5": 1.18, "Ru1–C6": 1.93, "C6–O7": 1.15}, "bader_charge_e": -2.88, "bader_charges_e": {"Ru1": 0.44, "C2": 0.14, "O3": -1.31, "C4": 0.76, "O5": -1.17, "C6": 0.93, "O7": -1.1, "Cl8": -0.8, "Cl9": -0.79}, "work_function_eV": {"the_layer_alone": 3.64, "with_it": 4.9}, "wavenumbers_cm-1": "5i 35 45 61 71 85 86 99 112 125 139 183 251 257 301 340 365 397 431 442 468 542 567 681 1356 1838 1989", "to_the_nearest_spectators_Å": ["C4–H(l) 2.56", "C2–H(l) 2.64"], "structure_Å": "Ru1 0.00 0.00 2.21; C2 1.73 0.39 1.60; O3 2.60 1.32 1.67; C4 -0.33 1.79 2.30; O5 -0.24 2.96 2.43; C6 0.18 -0.26 4.11; O7 0.32 -0.23 5.25; Cl8 0.22 -2.96 2.08; Cl9 -2.64 -1.16 2.13; Al(s) -0.94 0.98 -0.19; Al(s) 1.50 -0.65 -0.22; Al(s) 3.17 1.77 -0.14; Al(s) -0.09 -3.16 -0.12; Al(s) -2.69 -1.43 -0.10; H(l) -2.89 1.77 2.31; H(l) 3.04 -1.79 2.29"}}, "notes": ["On the clean face's lowest proposed path DFT found no saddle, as it only falls towards the products, so there is no top to compare."], "doubts": ["Some of these results are doubtful; see the notes after them."], "notes_on_the_results": {"doubts": ["On PET-MAD 6 of 56 starts of RuCl2(CO)3* broke up, so it may split where it reaches the slab, as most of those starts put it in a ready hole in the layer. Its state is only the lowest that stayed whole.", "In rev-vdW-DF2 2 of 5 starts of RuCl2(CO)3* on the clean face didn't stay as they were. The lowest of those became Ru(CO)3* + 2 Cl*, 1.53 eV below the given state, which may be short-lived.", "On PET-MAD 28 of 112 starts of RuCl2(CO)3* on the clean face broke up, so it may split as it lands. Its state is only the lowest that stayed whole."]}, "run_times": ["a search for a fragment's layers with the learned potential PET-MAD (201 atoms): 7,344 s on 16 vCPUs (AMD EPYC).", "anneals by molecular dynamics, and relaxations with a learned potential, and not DFT (110 atoms): 83 s on one shared H100.", "relaxations with a learned potential, and not DFT (110 atoms): 3 s on one shared H100.", "rev-vdW-DF2 relaxation of a slab in our DFT code, 5 runs (110 atoms): 110 to 300 s each on 16 vCPUs (AMD EPYC).", "rev-vdW-DF2 single point on a slab in our DFT code, with a search for lower electronic states, 3 runs (110 to 119 atoms): 25 to 349 s each on 16 vCPUs (AMD EPYC).", "a search for a fragment's poses with the learned potential PET-MAD (93 atoms): 1,838 s on 16 vCPUs (Intel Xeon).", "a search for a step's saddles with the learned potential PET-MAD, 2 runs (93 to 119 atoms): 855 to 2,392 s each on 16 vCPUs (AMD EPYC, Intel Xeon).", "a search for a fragment's poses among spectators with the learned potential PET-MAD (119 atoms): 1,158 s on 16 vCPUs (AMD EPYC).", "rev-vdW-DF2 search for a saddle and its ends in our DFT code, with the learned potential PET-MAD choosing the steps (119 atoms): 2,983 s on 16 vCPUs (AMD EPYC).", "r²SCAN+rVV10 single point on a slab in our DFT code, with a search for lower electronic states, 2 runs (110 to 119 atoms): 188 to 282 s each on 16 vCPUs (AMD EPYC, Intel Xeon).", "optB88-vdW single point on a slab in our DFT code, with a search for lower electronic states, 2 runs (110 to 119 atoms): 72 to 84 s each on 16 vCPUs (AMD EPYC, Intel Xeon).", "RPBE single point on a slab in our DFT code, with a search for lower electronic states, 2 runs (110 to 119 atoms): 35 to 44 s each on 16 vCPUs (AMD EPYC).", "rev-vdW-DF2 force constants of an adsorbate by finite differences in our DFT code, 2 runs (119 atoms): 421 to 425 s each on 16 vCPUs (AMD EPYC)."]}